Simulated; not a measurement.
{"formula": "MgPd3Au4", "space_group": "C222", "property": "Bader charges", "method": {"name": "r²SCAN, with Bader's analysis of the density", "program": "our DFT code", "known_error": "In our tests on over 100 crystals, our DFT code's and VASP's mean charges of an element differed by 0.01 e in the median, and by about 0.3 e at most, in perchlorates, where our DFT code's match a calculation with all the electrons."}, "notes": ["Sites are numbered by element in the order of the structure's list, and are given only where an element's atoms differ by 0.05 e or more.", "A Bader charge is not an oxidation state: in a salt it's usually smaller, and in an alloy it also counts how the atoms share the space.", "Our own script averages the atoms' charges, and gives any maximum of the density on a bond between two like atoms of a non-metal or metalloid to those atoms.", "Electrons between the atoms, as in an electride, count as an atom's unless the density has a maximum there.", "The values leave out spin–orbit coupling."], "structure": {"cell": {"a": 5.707, "b": 7.987, "c": 5.732}, "sites": [["Mg", "2a", 0, 0, 0], ["Pd", "2b", 0, 0.5, 0], ["Pd", "4k", 0.25, 0.25, 0.2482], ["Au", "2c", 0.5, 0, 0.5], ["Au", "2d", 0, 0, 0.5], ["Au", "4k", 0.25, 0.25, 0.7591]], "relaxed_in": "r²SCAN", "starting_structure": "a calculated one from the Alexandria database"}, "values": {"mean_charges_e": {"Mg": 1.64, "Pd": -0.17, "Au": -0.28}, "charges_of_unlike_sites_e": {"Au1": -0.08, "Au2": -0.3, "Au3": -0.38}, "mean_basin_volumes_Å3": {"Mg": 5.5, "Pd": 16.8, "Au": 18.7}}, "ground_state": {"method": "r²SCAN", "program": "our DFT code", "energy_above_hull_meV_per_atom": 17, "magnetic_order": "none"}, "run_times": {"this_property": ["Our DFT code, r²SCAN single point with Bader charges (8 atoms, 700 k-points): 67 s on 4 vCPUs (AMD EPYC)."]}}